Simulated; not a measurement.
{"formula": "Bi2Se3", "space_group": "R-3m", "property": "the elastic constants, and the bulk, shear and Young's moduli", "method": {"name": "small strains, starting from the crystal as relaxed in rev-vdW-DF2", "program": "VASP 6.6.1", "run_in": "rev-vdW-DF2", "as_run": ["VASP strained the relaxed crystal, in rev-vdW-DF2."], "by_quantity": ["bulk modulus: rev-vdW-DF2, Hill's mean"], "in_general": "The cell is strained slightly along each independent direction, its atoms are relaxed, and the elastic constants are read from the stresses, in the ground state's own method and magnetic order. The moduli are Hill's means for a dense polycrystal at 0 K. They say how a perfect crystal gives at first, and nothing of when it yields or breaks. Our DFT code, VASP or ABINIT gives the forces and stresses, and our own scripts fit the constants to them. Outside our DFT code they also relax the atoms, and they correct VASP's stress for its cutoff."}, "notes": ["VASP strained the relaxed crystal, in rev-vdW-DF2."], "structure": {"cell": {"a": 4.173, "c": 28.896}, "sites": [["Bi", "6c", 0, 0, 0.4004], ["Se", "3a", 0, 0, 0], ["Se", "6c", 0, 0, 0.2117]], "relaxed_in": "rev-vdW-DF2", "starting_structure": "a measured one from the Crystallography Open Database"}, "values": {"bulk_modulus_in_GPa": 35, "shear_modulus_in_GPa": 21, "Young's_modulus_in_GPa": 53}, "notes_on_the_results": {"notes": ["Elastic constants in GPa (atoms relaxed under strains of about 1%, x along a and y in the plane of a and b): C₁₁ = 81.7, C₁₂ = 22.7, C₁₃ = 21.5, C₃₃ = 38.0, C₄₄ = 23.2, C₁₄ = −11.9.", "A polycrystal, by Hill's mean: bulk modulus 34.6 GPa, shear modulus 21.5 GPa, Young's modulus 53.4 GPa, Poisson's ratio 0.24."]}, "run_times": {"this_calculation": ["The learned potential PET-OMat, finite-difference Hessian to precondition DFT's relaxation, 5 runs (5 atoms): 9 to 10 s each on 4 vCPUs (Intel Xeon), summing to 46 s.", "VASP, rev-vdW-DF2 relaxation in a fixed cell for the elastic constants, 5 runs (5 atoms, 16×16×16 k-mesh): from 6.1 min (2 steps) to 42 min (3 steps) on 16 vCPUs, summing to 2.7 h.", "VASP, rev-vdW-DF2 single point for the elastic constants (5 atoms, 16×16×16 k-mesh): 3.6 min on 16 vCPUs (AMD EPYC).", "Together these used 44 vCPU-hours."]}}